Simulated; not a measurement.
{"title": "On α-cristobalite SiO₂(101) with 4.9 F per nm², ZrCl₄ hands one Cl to one Si atom, and leaves with one of the surface's halogen atoms", "sort": "barrier of a ligand exchange", "process": "A model of a step in thermal atomic layer etching. Materials and reagents are varied systematically, so this pair needn't be a known or workable etch.", "equation": "F* + ZrCl₄ → Cl* + ZrFCl₃", "notation": "A star marks what is bound to the surface. Each gas is the one written molecule, though some would condense or form dimers, as those of Al and Ga do strongly.", "surface": "α-cristobalite SiO₂(101) with 4.9 F per nm². The reacting atom is one of the top Si atoms, chosen for its bonds to F. It starts with 3 O and 1 F as neighbours, of which 1 F is terminal. Only paths that hand the ligand to that atom were searched.", "series": [{"series": "On fluorides and fluorinated surfaces, ZrCl₄ hands one Cl to a metal atom, and leaves with one of the surface's halogen atoms", "what_changes": "the surface", "here": "α-cristobalite SiO₂(101) with 4.9 F per nm²"}, {"series": "On α-cristobalite SiO₂(101) with 4.9 F per nm², a reagent hands one Cl to one Si atom, and leaves with one of the surface's halogen atoms", "what_changes": "the reagent", "here": "ZrCl₄"}, {"series": "On α-cristobalite SiO₂(101) with 4.9 F per nm², MCl₄ hands one Cl to one Si atom, and leaves with one of the surface's halogen atoms", "what_changes": "the central atom M", "here": "Zr"}], "method": {"slab": "The slab was cut from the bulk crystal, with two sheets of tetrahedra. Its lowest layers are held at the bulk's places, and their cut bonds are capped with H. Its top was annealed with the learned potential PET-MAD-S 1.6, and r²SCAN+rVV10 then chose among several forms. For this record DFT relaxed all but the 40 held atoms of the slab's 104 (Si₃₂H₈O₅₆F₈), in a periodic cell of 12.86 by 12.86 Å at 99° (1.63 nm²) that is 25 Å high.", "dft": "Plane-wave PAW DFT, with a cutoff of 570 eV (around which the plane waves fade out), the Γ point alone, Gaussian smearing of 0.02 eV and a dipole correction. Each gas is one molecule in a box, at the same cutoff. Structures were converged on r²SCAN+rVV10's own forces, to 0.03 eV/Å unless a doubt says otherwise, by our optimiser, in which a learned potential only chooses the next point. Each energy is then a single point with a search for lower electronic states, magnetic ones included. The values in HSE06-D3(BJ), rev-vdW-DF2, RPBE and ωB97M-V are such single points on r²SCAN+rVV10's structures, and not those methods' own minima or saddles. RPBE has no dispersion term, so can put a state that dispersion binds, as it does a large adsorbed molecule, far too high.", "search": "Paths were searched with the potential PET-MAD (PET-MAD-S 1.6, learned from r²SCAN without spin), with D3(BJ) added. From 4 choices of reacting atoms it relaxed 224 poses with the bonds half made, tried to climb from 32 of them to saddles, and drove the bonds from 20 other starts, and found 51 paths, repeats included. 3 of the lowest paths were then tried in DFT. The record gives one that runs downhill from the gas if there is one, and otherwise the lowest, preferring those without side reactions. Each saddle has a negative curvature in DFT, and was followed down on both sides. A lower path, or another reaction altogether, may exist. Any barrier between the gas and the path's start wasn't searched for in DFT. Where a path's products lie above its saddle, it was ranked mostly by their energy in the potential. The potential also searched for deeper bound states, from about 30 starts in which the ligand had already passed. By the potential, none was deep enough for its rise to the products to exceed the path's largest.", "zero_point_terms": "They are harmonic, from the vibrations of 10 atoms at and around the reacting bonds, with all the others held.", "warnings": "The optimiser's points go through the program's interface for dynamics, which can warn of a trajectory's energy whenever the search jumps to an unrelated structure. A real change of electronic state at a given structure shows against its single point, and is then listed as a doubt."}, "known_errors": ["This sort missed our check against the temperatures at which chlorosilanes begin to exchange Cl for F on fluoride powders, which tests only an order. Over 14 cases, the path's highest point over the free reagent in r²SCAN+rVV10 put 16 of 22 like pairs (73%) in the measured order, where the mark was 75% and chance gives 50%. No other reagent or sort of surface was tested. Si(CH₃)₄, which doesn't react, lay above SiCl₄ on 5 of the 5 fluorides that have both values, where the mark was 5 of 6. No single step's measured barrier was found.", "A search with twice the effort and another seed led DFT to a highest saddle or a product over 0.1 eV lower in 8 of 28 repeated cases (by up to 1.19 eV), and to another sort of outcome in 3. On bare oxides alone, it found a lower one in 4 of 7. A finer k-mesh changed 14 cases' energies by 0.003 eV on average (0.4% of their mean size), and by at most 0.01.", "Molecules and crystals passed our check of the changes between like cases, against measured or tabulated enthalpies, which include the vibrations that these energies lack. r²SCAN+rVV10's mean errors, with their shares of the enthalpies' mean size, were 0.17 eV (5%) for 19 sublimations of halides, 0.10 eV (9%) for 13 gaseous dimers and adducts, 0.31 eV (33%) for 9 gas reactions that each exchange two to four F for Cl (half of it from InF₃ alone) and 0.33 eV (35%) for 4 reactions that form gaseous acetylacetonates. In the first two groups its values mostly lie above the enthalpies. On r²SCAN+rVV10's structures the four shares were 4, 8, 50 and 52% in HSE06-D3(BJ); 11, 10, 39 and 46% in rev-vdW-DF2; 43, 42, 41 and 53% in RPBE; 4, 5, 35 and 24% in ωB97M-V.", "Energies are electronic ones, extrapolated to no smearing, with no zero-point, thermal or entropy terms and no spin–orbit coupling. They hold for this slab and coverage, and the slab's size wasn't varied for this case."], "reacting_bonds": {"site_and_mechanism": "Zr goes to a terminal F of the same Si atom", "bonds_to_form": ["Cl109–Si82", "Zr105–F102"], "bonds_to_break": ["Zr105–Cl109"], "bonds_free_to_break_or_stay": ["F102–Si82"]}, "outcome": "One saddle was found on the path.", "values": [{"quantity": "barrier", "definition": "The energy of the saddle less that of the path's start.", "eV": {"r²SCAN+rVV10": 0.98, "HSE06-D3(BJ)": 1.04, "rev-vdW-DF2": 0.98, "RPBE": 1.41, "ωB97M-V": 0.96}, "agreement": "The slab's 4 methods with dispersion span 0.08 eV, or 8% of r²SCAN+rVV10's value.", "zero_point_term_to_add_eV": {"r²SCAN+rVV10": -0.01}}, {"quantity": "saddle's energy from the gas", "definition": "The energy of the saddle less that of the reactants apart. It's negative where the saddle lies below the gas's level.", "eV": {"r²SCAN+rVV10": 0.5, "HSE06-D3(BJ)": 0.52, "rev-vdW-DF2": 0.65, "RPBE": 1.71, "ωB97M-V": 0.47}, "agreement": "The slab's 4 methods with dispersion agree on the sign, and span 0.18 eV, or 36% of r²SCAN+rVV10's value. RPBE, without dispersion, has the same sign as r²SCAN+rVV10.", "zero_point_term_to_add_eV": {"r²SCAN+rVV10": 0.0}}, {"quantity": "reverse barrier", "definition": "The energy of the saddle less that of the path's end.", "eV": {"r²SCAN+rVV10": 0.68, "HSE06-D3(BJ)": 0.77, "rev-vdW-DF2": 0.73, "RPBE": 1.1, "ωB97M-V": 0.7}, "agreement": "The slab's 4 methods with dispersion span 0.09 eV, or 13% of r²SCAN+rVV10's value.", "zero_point_term_to_add_eV": {"r²SCAN+rVV10": 0.0}}, {"quantity": "largest rise", "definition": "Each method's own largest rise from one state to a later one, between the reactants and the products, among the states that it calculated. In r²SCAN+rVV10 it's from the path's start to the saddle.", "eV": {"r²SCAN+rVV10": 0.98, "HSE06-D3(BJ)": 1.04, "rev-vdW-DF2": 0.98, "RPBE": 1.71, "ωB97M-V": 0.96}, "agreement": "The slab's 4 methods with dispersion span 0.08 eV, or 8% of r²SCAN+rVV10's value.", "zero_point_term_to_add_eV": {"r²SCAN+rVV10": -0.01}}, {"quantity": "adsorption energy", "definition": "The energy of the path's start less that of the reactants apart. It's negative where the gas binds. That state is a chemically bound adduct, with Zr105–F102 formed. Only places near the reacting sites were searched.", "eV": {"r²SCAN+rVV10": -0.47, "HSE06-D3(BJ)": -0.52, "rev-vdW-DF2": -0.33, "RPBE": 0.3, "ωB97M-V": -0.49}, "agreement": "The slab's 4 methods with dispersion agree on the sign, and span 0.19 eV, or 40% of r²SCAN+rVV10's value. RPBE, without dispersion, has the opposite sign to r²SCAN+rVV10.", "zero_point_term_to_add_eV": {"r²SCAN+rVV10": 0.01}}, {"quantity": "reaction energy", "definition": "The energy of the products apart less that of the reactants apart. It's negative where the step releases energy. The surface after was relaxed from this path's end, and may not be in its lowest form.", "eV": {"r²SCAN+rVV10": 0.34, "HSE06-D3(BJ)": 0.29, "rev-vdW-DF2": 0.27, "RPBE": 0.28, "ωB97M-V": 0.28}, "agreement": "The slab's 4 methods with dispersion agree on the sign, and span 0.07 eV, or 21% of r²SCAN+rVV10's value. RPBE, without dispersion, has the same sign as r²SCAN+rVV10.", "zero_point_term_to_add_eV": {"r²SCAN+rVV10": -0.02}}, {"quantity": "reaction energy before anything leaves", "definition": "The energy of the path's end less that of the reactants apart.", "eV": {"r²SCAN+rVV10": -0.18, "HSE06-D3(BJ)": -0.26, "rev-vdW-DF2": -0.08, "RPBE": 0.62, "ωB97M-V": -0.23}, "agreement": "The slab's 4 methods with dispersion agree on the sign, and span 0.18 eV, or 100% of r²SCAN+rVV10's value. RPBE, without dispersion, has the opposite sign to r²SCAN+rVV10.", "zero_point_term_to_add_eV": {"r²SCAN+rVV10": 0.0}}, {"quantity": "desorption energy of what leaves", "definition": "The energy of the products apart less that of the path's end. It includes the surface's relaxation afterwards, and no barrier to it was searched for.", "eV": {"r²SCAN+rVV10": 0.52, "HSE06-D3(BJ)": 0.55, "rev-vdW-DF2": 0.35, "RPBE": -0.34, "ωB97M-V": 0.52}, "agreement": "The slab's 4 methods with dispersion agree on the sign, and span 0.20 eV, or 38% of r²SCAN+rVV10's value. RPBE, without dispersion, has the opposite sign to r²SCAN+rVV10.", "zero_point_term_to_add_eV": {"r²SCAN+rVV10": -0.02}}], "rate_constants": {"about": "log₁₀ of rates in s⁻¹ over one saddle at one site, by harmonic transition-state theory. Each takes its method's energies, and r²SCAN+rVV10's quantum vibrations of the atoms that the zero-point terms cover, with those under 50 cm⁻¹ raised to that. The spread is that of the methods with dispersion. It isn't the whole error, since tunnelling, other paths, anharmonic motion and the other atoms' entropy are left out. None is given where a barrier is too low for the theory, or from a molecule that the method binds by under 3kT. They haven't been checked against measurements, and aren't rates of growth or etching.", "tables": [{"of": "From the gas over the saddle. It's for a free site and an ideal gas at 1 Torr, and holds while adsorbed molecules mostly desorb again. None is given where they would mostly fill the site.", "rates": [{"celsius": 150, "log10_per_second": {"r²SCAN+rVV10": -6.6, "HSE06-D3(BJ)": -6.7, "rev-vdW-DF2": -8.3, "RPBE": -21.0, "ωB97M-V": -6.1}, "spread_in_decades": 2.2}, {"celsius": 250, "log10_per_second": {"r²SCAN+rVV10": -5.3, "HSE06-D3(BJ)": -5.4, "rev-vdW-DF2": -6.7, "RPBE": -16.9, "ωB97M-V": -4.9}, "spread_in_decades": 1.8}, {"celsius": 350, "log10_per_second": {"r²SCAN+rVV10": -4.4, "HSE06-D3(BJ)": -4.5, "rev-vdW-DF2": -5.5, "RPBE": -14.2, "ωB97M-V": -4.1}, "spread_in_decades": 1.4}]}, {"of": "From the path's start over the saddle. The molecule can desorb instead, so this doesn't rank gases by how readily they react.", "rates": [{"celsius": 150, "log10_per_second": {"r²SCAN+rVV10": 0.1, "HSE06-D3(BJ)": -0.6, "rev-vdW-DF2": 0.0, "RPBE": null, "ωB97M-V": 0.3}, "spread_in_decades": 0.9}, {"celsius": 250, "log10_per_second": {"r²SCAN+rVV10": 2.3, "HSE06-D3(BJ)": 1.7, "rev-vdW-DF2": 2.2, "RPBE": null, "ωB97M-V": 2.5}, "spread_in_decades": 0.8}, {"celsius": 350, "log10_per_second": {"r²SCAN+rVV10": 3.8, "HSE06-D3(BJ)": 3.3, "rev-vdW-DF2": 3.7, "RPBE": null, "ωB97M-V": 3.9}, "spread_in_decades": 0.6}]}, {"of": "Backwards from the path's end over the saddle. The molecule can desorb instead, so this doesn't rank gases by how readily they react.", "rates": [{"celsius": 150, "log10_per_second": {"r²SCAN+rVV10": 3.2, "HSE06-D3(BJ)": 2.1, "rev-vdW-DF2": 2.6, "RPBE": null, "ωB97M-V": 2.9}, "spread_in_decades": 1.1}, {"celsius": 250, "log10_per_second": {"r²SCAN+rVV10": 4.7, "HSE06-D3(BJ)": 3.8, "rev-vdW-DF2": 4.2, "RPBE": null, "ωB97M-V": 4.5}, "spread_in_decades": 0.9}, {"celsius": 350, "log10_per_second": {"r²SCAN+rVV10": 5.7, "HSE06-D3(BJ)": 5.0, "rev-vdW-DF2": 5.4, "RPBE": null, "ωB97M-V": 5.6}, "spread_in_decades": 0.7}]}]}, "notes": ["The bond Zr105–F102 is already made at the path's start, so the reagent is chemically bound there, and any barrier to that bond's forming is unknown."], "states": {"about": "All of these are r²SCAN+rVV10's, unless a key names another method. An atom's number is its place in the cell, and a bonded neighbour is any atom within about 1.3 times the sum of the covalent radii, which at a saddle can be a mere contact. Energies count from the surface before the step, with any arriving gas far away. An imaginary wavenumber is from DFT's curvature along a direction that the optimiser's model gave, so its size is a lower limit. A slab's gap and edges are those of the whole thin slab at its k-points, surface states and underside included, so they aren't the material's own. Where a molecule has no bound empty level, its LUMO is a state of its box. The dipole is the whole cell's, and is positive where its positive end is on top.", "in_order": [{"state": "the surface before the step", "is": "a minimum", "lengths_Å": {"F102–Si82": 1.57}, "bonded_neighbours_Å": {"Si82": "F102 1.57, O86 1.61, O80 1.61, O58 1.62", "F102": "Si82 1.57"}, "bader_charges_e": {"Si82": 3.37, "F102": -0.86}, "gap_eV": {"r²SCAN+rVV10": 7.07, "HSE06-D3(BJ)": 8.23}, "band_edges_from_the_vacuum_eV": {"r²SCAN+rVV10": {"highest_filled": -9.39, "lowest_empty": -2.32}, "HSE06-D3(BJ)": {"highest_filled": -10.29, "lowest_empty": -2.06}}, "dipole_e_Å": -1.07}, {"state": "the arriving gas", "is": "a molecule of ZrCl₄", "lengths_Å": {"Zr105–Cl109": 2.32}, "bonded_neighbours_Å": {"Zr105": "Cl107 2.32, Cl108 2.32, Cl109 2.32, Cl106 2.32", "Cl109": "Zr105 2.32"}, "bader_charges_e": {"Zr105": 2.35, "Cl109": -0.59}, "homo_lumo_gap_eV": {"r²SCAN+rVV10": 5.3, "HSE06-D3(BJ)": 6.2}}, {"state": "the path's start", "is": "a minimum", "energy_eV": -0.47, "lengths_Å": {"Cl109–Si82": 3.52, "Zr105–F102": 2.56, "Zr105–Cl109": 2.36, "F102–Si82": 1.6}, "bonded_neighbours_Å": {"Si82": "O86 1.60, O80 1.60, O58 1.61, F102 1.60", "F102": "Si82 1.60, Zr105 2.56", "Zr105": "Cl108 2.32, Cl107 2.33, Cl106 2.35, Cl109 2.36, F102 2.56", "Cl109": "Zr105 2.36"}, "bader_charges_e": {"Si82": 3.37, "F102": -0.88, "Zr105": 2.39, "Cl109": -0.61, "sum over the atoms from the gas": 0.02}, "gap_eV": {"r²SCAN+rVV10": 5.0, "HSE06-D3(BJ)": 5.92}, "dipole_e_Å": -1.3}, {"state": "the saddle", "is": "a saddle", "energy_eV": 0.5, "lengths_Å": {"Cl109–Si82": 2.25, "Zr105–F102": 2.14, "Zr105–Cl109": 2.65, "F102–Si82": 1.85}, "angles_deg": {"Zr105–Cl109–Si82": 92, "F102–Si82–Cl109": 78, "Cl109–Zr105–F102": 65, "Si82–F102–Zr105": 125}, "imaginary_wavenumber_per_cm": 35, "bonded_neighbours_Å": {"Si82": "O80 1.62, O86 1.64, O58 1.65, F102 1.85, Cl109 2.25", "F102": "Si82 1.85, Zr105 2.14", "Zr105": "F102 2.14, F100 2.74, Cl106 2.31, Cl108 2.32, Cl107 2.35, Cl109 2.65", "Cl109": "Si82 2.25, Zr105 2.65"}, "bader_charges_e": {"Si82": 3.31, "F102": -0.84, "Zr105": 2.45, "Cl109": -0.71}, "gap_eV": {"r²SCAN+rVV10": 4.68, "HSE06-D3(BJ)": 5.6}, "dipole_e_Å": -1.0, "other_bonds_since_the_reactants": "F100–Zr105 formed"}, {"state": "the path's end", "is": "a minimum", "energy_eV": -0.18, "lengths_Å": {"Cl109–Si82": 2.01, "Zr105–F102": 1.89, "Zr105–Cl109": 4.24, "F102–Si82": 4.76}, "bonded_neighbours_Å": {"Si82": "O86 1.61, O80 1.61, O58 1.62, Cl109 2.01", "F102": "Zr105 1.89", "Zr105": "F102 1.89, F98 2.59, Cl108 2.32, Cl106 2.34, Cl107 2.35", "Cl109": "Si82 2.01"}, "bader_charges_e": {"Si82": 3.3, "F102": -0.68, "Zr105": 2.49, "Cl109": -0.77}, "gap_eV": {"r²SCAN+rVV10": 5.18, "HSE06-D3(BJ)": 6.11}, "dipole_e_Å": -1.19, "other_bonds_since_the_reactants": "F98–Zr105 formed"}, {"state": "the surface after the step", "is": "a minimum", "lengths_Å": {"Cl109–Si82": 2.01}, "bonded_neighbours_Å": {"Si82": "O86 1.61, O80 1.61, O58 1.62, Cl109 2.01", "Cl109": "Si82 2.01"}, "bader_charges_e": {"Si82": 3.3, "Cl109": -0.77}, "gap_eV": {"r²SCAN+rVV10": 6.83, "HSE06-D3(BJ)": 7.82}, "band_edges_from_the_vacuum_eV": {"r²SCAN+rVV10": {"highest_filled": -9.06, "lowest_empty": -2.23}, "HSE06-D3(BJ)": {"highest_filled": -9.79, "lowest_empty": -1.97}}, "dipole_e_Å": -0.99}, {"state": "the leaving gas", "is": "a molecule of ZrCl₃F", "lengths_Å": {"Zr105–F102": 1.88}, "bonded_neighbours_Å": {"F102": "Zr105 1.88", "Zr105": "F102 1.88, Cl108 2.33, Cl106 2.33, Cl107 2.33"}, "bader_charges_e": {"F102": -0.66, "Zr105": 2.46}, "homo_lumo_gap_eV": {"r²SCAN+rVV10": 5.49, "HSE06-D3(BJ)": 6.4}}]}, "structures": {"about": "Positions in Å of the reacting groups and the atoms that hold them, with the vacuum along +z. The minima and saddles are r²SCAN+rVV10's. The slab is periodic in its plane, so two bonded atoms may be printed a cell apart.", "the path's start": "O58 3.64 1.48 11.74; O80 2.17 3.54 12.38; Si82 3.50 2.73 12.75; O86 4.80 3.65 12.79; F98 3.41 -1.59 13.75; F100 -0.31 1.57 13.76; F102 3.33 2.15 14.23; Zr105 4.22 3.05 16.46; Cl106 6.19 2.21 15.49; Cl107 2.68 1.44 17.15; Cl108 5.00 3.89 18.47; Cl109 3.31 4.98 15.45", "the saddle": "O58 3.75 1.72 11.67; O80 2.07 3.57 12.42; Si82 3.37 2.74 12.90; O86 4.69 3.70 12.84; F98 3.47 -1.57 13.79; F100 -0.16 1.62 13.77; F102 2.51 1.26 13.61; Zr105 1.80 1.11 15.62; Cl106 3.47 0.38 17.03; Cl107 0.67 -0.93 15.35; Cl108 0.36 2.38 16.91; Cl109 3.25 3.26 15.09", "the path's end": "O58 3.68 1.57 11.72; O80 2.19 3.60 12.38; Si82 3.49 2.75 12.81; O86 4.78 3.71 12.84; F98 3.39 -1.66 13.82; F100 -0.32 1.58 13.75; F102 1.08 -0.76 14.93; Zr105 2.12 -1.87 16.07; Cl106 4.19 -1.01 16.74; Cl107 2.11 -4.10 15.32; Cl108 0.86 -1.91 18.02; Cl109 3.23 1.97 14.65"}, "run_times": ["search for a molecule's low forms with the learned potential OrbMol-v2, 2 runs (5 atoms): 11 to 22 s each on 8 vCPUs (AMD EPYC, Intel Xeon).", "search for the step's paths with the learned potential PET-MAD and D3(BJ) (109 atoms): 1,846 s on 16 vCPUs (Intel Xeon).", "r²SCAN+rVV10 relaxation, with the learned potential PET-MAD choosing the steps, 7 runs (104 to 109 atoms): 36 to 192 s each on 16 vCPUs (AMD EPYC, Intel Xeon).", "r²SCAN+rVV10 single point, with a search for lower electronic states, 10 runs (104 to 109 atoms): 45 to 194 s each on 16 vCPUs (AMD EPYC, Intel Xeon).", "r²SCAN+rVV10 relaxation of a molecule in the DFT code, with the learned potential PET-MAD choosing the steps, 3 runs (5 atoms): 21 to 24 s each on 8 vCPUs (AMD EPYC).", "r²SCAN+rVV10 single point of a molecule in the DFT code, with a search for lower electronic states, 5 runs (5 atoms): 27 to 42 s each on 8 vCPUs (AMD EPYC).", "r²SCAN+rVV10 search for saddles and their ends in the DFT code, with the learned potential PET-MAD choosing the steps (109 atoms): 748 s on 16 vCPUs (Intel Xeon).", "rev-vdW-DF2 single point of a molecule in the DFT code, with a search for lower electronic states, 4 runs (5 atoms): 20 to 23 s each on 8 vCPUs (AMD EPYC).", "RPBE single point of a molecule in the DFT code, with a search for lower electronic states, 4 runs (5 atoms): 9 to 18 s each on 8 vCPUs (AMD EPYC).", "HSE06-D3(BJ) single point of a molecule in the DFT code, with a search for lower electronic states, 2 runs (5 atoms): 21 to 23 s each on 8 vCPUs (AMD EPYC).", "ωB97M-V single point of a molecule in the DFT code, with a search for lower electronic states, 2 runs (5 atoms): 55 to 71 s each on 8 vCPUs (AMD EPYC).", "rev-vdW-DF2 single point, with a search for lower electronic states, 3 runs (104 atoms): 32 to 58 s each on 16 vCPUs (AMD EPYC).", "RPBE single point, with a search for lower electronic states, 3 runs (104 atoms): 19 to 37 s each on 16 vCPUs (AMD EPYC).", "HSE06-D3(BJ) single point, with a search for lower electronic states, 2 runs (104 atoms): 16 to 18 s each on one H200.", "ωB97M-V single point, with a search for lower electronic states, 2 runs (104 atoms): 29 to 30 s each on one H200.", "rev-vdW-DF2 single points on 4 structures in the DFT code, with a search for lower electronic states (109 atoms): 333 s on 16 vCPUs (Intel Xeon Platinum 8375C).", "RPBE single points on 4 structures in the DFT code, with a search for lower electronic states (109 atoms): 120 s on 16 vCPUs (AMD EPYC).", "HSE06-D3(BJ) single points on 4 structures in the DFT code, with a search for lower electronic states (109 atoms): 53 s on one H100.", "ωB97M-V single points on 4 structures in the DFT code, with a search for lower electronic states (109 atoms): 146 s on one H100.", "r²SCAN+rVV10 force constants by finite differences in the DFT code, 5 runs (104 to 109 atoms): 197 to 1,219 s each on 16 vCPUs (AMD EPYC, Intel Xeon).", "r²SCAN+rVV10 force constants by finite differences in the DFT code, 2 runs (5 atoms): 110 to 127 s each on 8 vCPUs (AMD EPYC).", "search for bound states with the learned potential PET-MAD and D3(BJ) (109 atoms): 215 s on 16 vCPUs (AMD EPYC).", "HSE06-D3(BJ) single point, with a search for lower electronic states (104 atoms): 127 s on 16 vCPUs (AMD EPYC).", "ωB97M-V single point, with a search for lower electronic states (104 atoms): 360 s on 16 vCPUs (AMD EPYC).", "search for low forms with the learned potential PET-MAD and D3(BJ) (104 atoms): 664 s on 16 vCPUs (AMD EPYC).", "r²SCAN+rVV10 relaxation of a molecule in the DFT code, with the learned potential OrbMol-v2 choosing the steps, 2 runs (5 atoms): 14 to 17 s each on 16 vCPUs (AMD EPYC).", "HSE06-D3(BJ) single point of a molecule in the DFT code, with a search for lower electronic states (5 atoms): 12 s on one H200.", "ωB97M-V single point of a molecule in the DFT code, with a search for lower electronic states, 2 runs (5 atoms): 19 to 21 s each on one H100.", "HSE06-D3(BJ) single point of a molecule in the DFT code, with a search for lower electronic states (5 atoms): 10 s on one H100."]}